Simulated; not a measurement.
{"material": "amorphous Al₀.₉Zn₀.₁O₁.₄₅ on monolayer WS₂", "family": "amorphous insulators on monolayer channels", "design": {"channel": "WS2", "host": "Al", "guest": "Zn", "share": 0.1, "nitrogen": 0}, "what": "one periodic stack of amorphous Al₀.₉Zn₀.₁O₁.₄₅ and monolayer WS₂, with two interfaces", "formula": "Al50W12Zn6H8O85S24", "method": "A stack is periodic, with one perfect trigonal prismatic sheet of 12 formula units between the two faces of a film of the insulator. The film was melted and quenched alone by the learned potential PET-MAD, with every mass set to 25 u, and four hydrogens on each face, which extra anions balance (two H₂O in an oxide). Restraints kept it within 21 Å, the anions apart, and each hydrogen on an anion near its face. That potential, with D3's dispersion, laid the sheet on the film and set the stack's height. Then r²SCAN+rVV10 relaxed its atoms for up to about eight steps at Γ, and r²SCAN at one other k-point lined up the sheet and the film's middle by the potentials at their atoms. The insulator's edges are medians over 6 cells of the glass alone, which PET-MAD quenched and r²SCAN relaxed. They are from PBE0 with 1/ε∞ of exact exchange, in one snapshot of PET-MAD's zero-point and 300 K vibrations. The sheet is cut from the 2H crystal, as r²SCAN+rVV10 relaxes that. Its edges are the free sheet's in HSE06, each moved as spin–orbit coupling moves r²SCAN's. The code is our DFT code, but for the crystal, the spin–orbit shifts and the glass's ε∞, which are VASP's.", "check_against_measurements": {"summary": "This method failed its check, against 20 barriers for holes by photoemission on MoS₂ and WS₂ of one or more layers. A change of insulator was 1.31 eV off (root mean square), where 0.5 was allowed and predicting no change gives 1.28. The values were 1.0 eV off, and the worst, one each of TiO₂ and ZnO, 2.5 eV. Three changes of channel on silica were 0.95 eV off, against 0.57. Six conduction edges by internal photoemission were from 0.4 eV too low to 1.4 eV too high. These figures are from before hydrogen was tethered to the anions in the melt. The channel's gap, which the barrier for electrons subtracts, is unchecked, as are the density, the permittivity and the bonds.", "properties": {}}, "caveats": ["The barriers rest on the dipoles of the film's faces, which the potential and the assumed amount of hydrogen set, and the standard errors leave that out. The potential feels no long-range field, and nothing keeps a film unpolarised. So a stack's barriers are for the film's middle, between faces whose own can differ by 2 eV. An insulator that is grown on a sheet may meet it quite differently, and its screening of the sheet's gap isn't included.", "A stack has a gap if r²SCAN gives it over 0.3 eV at its one k-point. The others are averaged in, and the mean is unsound if they are the majority.", "By our own rule, a cell is partly crystallised if its cations' strongest Bragg peak is over half a perfect crystal's. Glassy ones have 0.15 to 0.4 of it, and some lie between.", "The hybrid's gaps of these glasses can miss those of real films by about 2 eV either way. Silica's is 9.9 eV against a measured 8.9 (Afanas'ev and Stesmans, 2000).", "The quick quench leaves defects in some films, such as molecules of water, or silicon with under four anions."], "against_photoemission": "This very pair wasn't compared. In the check's Al₂O₃ on monolayer WS₂, the barrier for holes is 0.32 eV above one group's measured value. This design may miss by another amount.", "this_stack": {"electron_barrier_ev": 1.72, "hole_barrier_ev": 3.008, "r2scan_gap_at_one_k_point_ev": 2.404}, "mean_of_all_stacks": {"electron_barrier_ev": 1.627, "hole_barrier_ev": 3.103, "percent_with_a_gap": 100.0}, "partly_crystallised": false, "strongest_bragg_peak_of_the_cations": 0.182, "closest_pair_across_without_hydrogen": {"atoms": "S–Zn", "angstrom": 2.42}, "hydrogens_on_no_anion": 0, "quench_ps": 14.7, "structure_from_learned_potential": {"lattice_angstrom": [[10.97, 0.0, 0.0], [-5.485, 9.5, 0.0], [0.0, 0.0, 25.283]], "sites_fractional": [["W", 0.1453, 0.6589, 0.0639], ["S", 0.8143, 0.3278, 0.0021], ["S", 0.8112, 0.3259, 0.1259], ["W", 0.3127, 0.994, 0.0635], ["S", 0.9798, 0.6594, 0.0022], ["S", 0.9797, 0.6601, 0.1258], ["W", 0.1466, 0.1597, 0.0638], ["S", 0.8137, 0.8264, 0.0014], ["S", 0.8125, 0.8272, 0.1252], ["W", 0.3119, 0.4923, 0.0632], ["S", 0.9804, 0.1611, 0.0019], ["S", 0.979, 0.1581, 0.1255], ["W", 0.4779, 0.826, 0.062], ["S", 0.1428, 0.4902, 0.0029], ["S", 0.1468, 0.4928, 0.1257], ["W", 0.4792, 0.3267, 0.0635], ["S", 0.146, 0.9931, 0.0019], ["S", 0.1465, 0.9933, 0.1257], ["W", 0.6472, 0.6602, 0.0633], ["S", 0.3123, 0.3263, 0.0016], ["S", 0.3131, 0.3276, 0.1255], ["W", 0.8139, 0.993, 0.0628], ["S", 0.4795, 0.659, 0.0012], ["S", 0.4797, 0.6613, 0.1237], ["W", 0.6454, 0.1613, 0.0627], ["S", 0.3106, 0.8262, 0.0016], ["S", 0.3134, 0.8273, 0.1249], ["W", 0.8125, 0.4934, 0.0641], ["S", 0.4784, 0.1601, 0.0012], ["S", 0.4792, 0.1603, 0.1252], ["W", 0.9797, 0.8264, 0.0638], ["S", 0.6468, 0.4934, 0.0018], ["S", 0.6454, 0.494, 0.1257], ["W", 0.9783, 0.3252, 0.0647], ["S", 0.6463, 0.9936, 0.0009], ["S", 0.6451, 0.9929, 0.1226], ["O", 0.2078, 0.4126, 0.4182], ["O", 0.6801, 0.6839, 0.3351], ["Al", 0.8264, 0.1133, 0.6313], ["O", 0.5954, 0.9184, 0.7596], ["O", 0.0145, 0.2822, 0.6109], ["Al", 0.5364, 0.8632, 0.6924], ["Zn", 0.889, 0.9806, 0.7831], ["O", 0.2409, 0.2494, 0.3402], ["Al", 0.0488, 0.3929, 0.2664], ["Al", 0.5294, 0.6372, 0.3754], ["Al", 0.0855, 0.4372, 0.5705], ["O", 0.2278, 0.1856, 0.6108], ["Al", 0.9682, 0.2476, 0.8235], ["Al", 0.1805, 0.1055, 0.3845], ["O", 0.5531, 0.784, 0.4158], ["O", 0.4724, 0.2591, 0.6902], ["Al", 0.1951, 0.3026, 0.4774], ["O", 0.3384, 0.669, 0.2351], ["Al", 0.6483, 0.5896, 0.272], ["Zn", 0.6494, 0.0865, 0.8003], ["O", 0.8731, 0.7408, 0.4005], ["O", 0.548, 0.9569, 0.4901], ["O", 0.1655, 0.481, 0.6937], ["O", 0.2085, 0.9709, 0.6616], ["O", 0.2856, 0.6824, 0.4737], ["O", 0.7398, 0.7707, 0.7875], ["O", 0.9996, 0.0132, 0.4021], ["O", 0.9457, 0.3597, 0.7814], ["Al", 0.8979, 0.7218, 0.4707], ["Al", 0.2834, 0.9139, 0.7094], ["Al", 0.9462, 0.4617, 0.3688], ["Al", 0.8107, 0.3824, 0.6123], ["O", 0.7015, 0.4478, 0.6111], ["O", 0.5642, 0.6687, 0.2388], ["O", 0.2149, 0.6369, 0.7975], ["Al", 0.7219, 0.0771, 0.5096], ["O", 0.7175, 0.1977, 0.6264], ["Al", 0.5963, 0.2358, 0.3686], ["O", 0.8092, 0.0891, 0.8285], ["O", 0.8833, 0.8529, 0.5017], ["O", 0.8006, 0.5903, 0.2588], ["Al", 0.6723, 0.9732, 0.4013], ["Al", 0.2941, 0.993, 0.5973], ["O", 0.9638, 0.9483, 0.7147], ["O", 0.2498, 0.9174, 0.7773], ["O", 0.7642, 0.6721, 0.6913], ["O", 0.5357, 0.5048, 0.4125], ["O", 0.3774, 0.5674, 0.3366], ["Al", 0.1088, 0.0616, 0.6723], ["O", 0.7068, 0.225, 0.4937], ["Al", 0.6689, 0.5744, 0.6339], ["O", 0.0961, 0.8091, 0.2503], ["Al", 0.0776, 0.3009, 0.6769], ["Al", 0.8374, 0.4107, 0.4894], ["O", 0.1247, 0.6095, 0.6066], ["Al", 0.122, 0.7267, 0.7798], ["Al", 0.1235, 0.9696, 0.2816], ["O", 0.4823, 0.4682, 0.6127], ["O", 0.5384, 0.2634, 0.4332], ["O", 0.3787, 0.3993, 0.5055], ["O", 0.1659, 0.9661, 0.5493], ["O", 0.7881, 0.5376, 0.4768], ["Al", 0.5246, 0.1013, 0.4588], ["Al", 0.214, 0.3981, 0.3464], ["Al", 0.3097, 0.7066, 0.5906], ["O", 0.3083, 0.8549, 0.5635], ["O", 0.5232, 0.1522, 0.81], ["O", 0.4726, 0.4324, 0.2712], ["O", 0.7505, 0.0133, 0.5682], ["O", 0.9126, 0.4211, 0.5536], ["O", 0.1753, 0.728, 0.7091], ["O", 0.6686, 0.9952, 0.2409], ["O", 0.26, 0.0067, 0.8792], ["O", 0.0609, 0.1389, 0.5083], ["Al", 0.4682, 0.7744, 0.4774], ["O", 0.4543, 0.9761, 0.6847], ["Al", 0.9693, 0.6278, 0.2704], ["Zn", 0.7264, 0.5378, 0.3945], ["O", 0.9692, 0.0031, 0.6208], ["Al", 0.2809, 0.5682, 0.7462], ["O", 0.6455, 0.4681, 0.7717], ["Al", 0.632, 0.8308, 0.5889], ["O", 0.4713, 0.7864, 0.6257], ["O", 0.9163, 0.2221, 0.2471], ["O", 0.7999, 0.0436, 0.4549], ["Zn", 0.8434, 0.0322, 0.2785], ["O", 0.9064, 0.446, 0.6744], ["Al", 0.8537, 0.8596, 0.3548], ["Al", 0.5759, 0.7589, 0.7824], ["O", 0.7621, 0.9578, 0.3487], ["O", 0.0385, 0.3877, 0.338], ["O", 0.7221, 0.7416, 0.6057], ["O", 0.1771, 0.232, 0.7051], ["O", 0.7633, 0.3901, 0.3655], ["O", 0.4542, 0.6831, 0.7261], ["O", 0.2809, 0.534, 0.5785], ["Al", 0.8313, 0.8518, 0.6645], ["O", 0.014, 0.6298, 0.3399], ["O", 0.6017, 0.0858, 0.395], ["O", 0.7135, 0.9305, 0.662], ["Zn", 0.5263, 0.8156, 0.2253], ["O", 0.2462, 0.116, 0.2492], ["O", 0.4827, 0.2136, 0.3206], ["Al", 0.5605, 0.1636, 0.6645], ["Al", 0.223, 0.8758, 0.5027], ["Al", 0.3873, 0.5427, 0.2641], ["O", 0.3504, 0.218, 0.7865], ["O", 0.1791, 0.9655, 0.3486], ["Al", 0.5431, 0.2909, 0.7603], ["O", 0.9003, 0.1921, 0.6967], ["O", 0.2715, 0.4393, 0.7907], ["Al", 0.2536, 0.5422, 0.8475], ["Al", 0.0889, 0.0676, 0.5658], ["O", 0.2103, 0.4022, 0.2682], ["Al", 0.081, 0.5766, 0.6722], ["Al", 0.7806, 0.6384, 0.7617], ["O", 0.2662, 0.2107, 0.4399], ["O", 0.0289, 0.5256, 0.2405], ["Al", 0.4261, 0.5259, 0.556], ["Al", 0.1539, 0.5147, 0.4555], ["Zn", 0.0872, 0.7914, 0.3872], ["O", 0.2718, 0.6189, 0.9091], ["Al", 0.3664, 0.252, 0.2896], ["O", 0.9782, 0.4675, 0.4383], ["Al", 0.4432, 0.3472, 0.4475], ["O", 0.4654, 0.6704, 0.8377], ["O", 0.3447, 0.0007, 0.4624], ["O", 0.0621, 0.1608, 0.8051], ["O", 0.6654, 0.2318, 0.726], ["Al", 0.8474, 0.31, 0.7252], ["Al", 0.4113, 0.2825, 0.6278], ["O", 0.9501, 0.677, 0.78], ["O", 0.4542, 0.1513, 0.6029], ["Al", 0.2228, 0.2626, 0.7748], ["O", 0.0932, 0.378, 0.871], ["O", 0.5247, 0.7107, 0.5331], ["O", 0.947, 0.9306, 0.2934], ["O", 0.1128, 0.3935, 0.5069], ["Al", 0.3413, 0.0701, 0.8199], ["Al", 0.9351, 0.0042, 0.4661], ["O", 0.0754, 0.7622, 0.4653], ["H", 0.834, 0.2226, 0.2343], ["H", 0.6908, 0.0436, 0.2073], ["H", 0.2426, 0.6518, 0.2344], ["H", 0.1481, 0.8214, 0.2181], ["H", 0.0686, 0.3937, 0.906], ["H", 0.2843, 0.0638, 0.9103], ["H", 0.5143, 0.6688, 0.8691], ["H", 0.3381, 0.7175, 0.9117]]}, "structure_after_r2scan": {"lattice_angstrom": [[10.97, 0.0, 0.0], [-5.485, 9.5, 0.0], [0.0, 0.0, 25.283]], "sites_fractional": [["W", 0.0668, 0.5721, 0.0667], ["S", 0.7341, 0.2389, 0.0051], ["S", 0.735, 0.2389, 0.1294], ["W", 0.2346, 0.9066, 0.0676], ["S", 0.9003, 0.5713, 0.0046], ["S", 0.9019, 0.5731, 0.1291], ["W", 0.0682, 0.0725, 0.0668], ["S", 0.7344, 0.7377, 0.0043], ["S", 0.7359, 0.7389, 0.1286], ["W", 0.2348, 0.4047, 0.0663], ["S", 0.9018, 0.0723, 0.0044], ["S", 0.9006, 0.0704, 0.1286], ["W", 0.3985, 0.736, 0.0663], ["S", 0.0671, 0.4051, 0.0047], ["S", 0.0689, 0.4058, 0.1284], ["W", 0.4011, 0.239, 0.0678], ["S", 0.0689, 0.9062, 0.0048], ["S", 0.0669, 0.9059, 0.1291], ["W", 0.5682, 0.572, 0.0671], ["S", 0.2354, 0.238, 0.0046], ["S", 0.2339, 0.2394, 0.1293], ["W", 0.7354, 0.9044, 0.0661], ["S", 0.4023, 0.5712, 0.0046], ["S", 0.4, 0.5701, 0.1286], ["W", 0.5674, 0.0728, 0.0672], ["S", 0.2328, 0.7405, 0.0055], ["S", 0.233, 0.738, 0.1289], ["W", 0.7349, 0.4059, 0.0674], ["S", 0.4013, 0.073, 0.0056], ["S", 0.4015, 0.0727, 0.13], ["W", 0.9016, 0.7387, 0.0665], ["S", 0.5678, 0.4048, 0.0053], ["S", 0.5683, 0.4063, 0.1298], ["W", 0.9009, 0.238, 0.0668], ["S", 0.5667, 0.905, 0.0048], ["S", 0.5661, 0.9023, 0.1269], ["O", 0.225, 0.4338, 0.4159], ["O", 0.7004, 0.7105, 0.3336], ["Al", 0.8443, 0.1333, 0.6303], ["O", 0.6166, 0.9382, 0.7589], ["O", 0.0331, 0.302, 0.6094], ["Al", 0.555, 0.8824, 0.692], ["Zn", 0.9026, 0.9959, 0.782], ["O", 0.2596, 0.2742, 0.3372], ["Al", 0.0673, 0.4152, 0.2637], ["Al", 0.5507, 0.6617, 0.3746], ["Al", 0.1053, 0.4578, 0.5691], ["O", 0.248, 0.206, 0.6097], ["Al", 0.9822, 0.2615, 0.8227], ["Al", 0.2011, 0.1311, 0.3823], ["O", 0.5755, 0.8077, 0.4153], ["O", 0.4916, 0.2795, 0.6895], ["Al", 0.2156, 0.3252, 0.4754], ["O", 0.36, 0.7076, 0.239], ["Al", 0.6696, 0.6207, 0.2701], ["Zn", 0.6668, 0.1058, 0.7999], ["O", 0.8939, 0.7643, 0.3988], ["O", 0.569, 0.9793, 0.488], ["O", 0.1816, 0.4991, 0.6933], ["O", 0.2269, 0.9898, 0.6609], ["O", 0.3062, 0.7027, 0.472], ["O", 0.7547, 0.7872, 0.7871], ["O", 0.0211, 0.0374, 0.4007], ["O", 0.9589, 0.3741, 0.7812], ["Al", 0.9186, 0.7444, 0.469], ["Al", 0.3009, 0.9318, 0.7087], ["Al", 0.9644, 0.4811, 0.3672], ["Al", 0.8297, 0.4027, 0.6108], ["O", 0.7227, 0.4706, 0.6093], ["O", 0.5852, 0.7027, 0.2378], ["O", 0.2279, 0.652, 0.7973], ["Al", 0.7417, 0.0995, 0.5088], ["O", 0.7362, 0.2185, 0.6258], ["Al", 0.6152, 0.2588, 0.3672], ["O", 0.8234, 0.1037, 0.8295], ["O", 0.903, 0.8755, 0.4997], ["O", 0.8225, 0.621, 0.2574], ["Al", 0.693, 0.9972, 0.4011], ["Al", 0.3127, 0.0133, 0.5965], ["O", 0.981, 0.9654, 0.7138], ["O", 0.2667, 0.9347, 0.7766], ["O", 0.7806, 0.6908, 0.6907], ["O", 0.5577, 0.5284, 0.4107], ["O", 0.3979, 0.5933, 0.3365], ["Al", 0.1262, 0.0791, 0.6717], ["O", 0.726, 0.247, 0.4928], ["Al", 0.6878, 0.5949, 0.6326], ["O", 0.1197, 0.8321, 0.2505], ["Al", 0.096, 0.3199, 0.6754], ["Al", 0.8566, 0.4323, 0.4882], ["O", 0.1435, 0.6291, 0.6059], ["Al", 0.138, 0.7444, 0.7792], ["Al", 0.1455, 0.9944, 0.2802], ["O", 0.5013, 0.4884, 0.6117], ["O", 0.5596, 0.2869, 0.4319], ["O", 0.3994, 0.4226, 0.5039], ["O", 0.1841, 0.9863, 0.5488], ["O", 0.8091, 0.5602, 0.4751], ["Al", 0.5446, 0.1243, 0.4577], ["Al", 0.2336, 0.4232, 0.3439], ["Al", 0.3286, 0.7267, 0.5899], ["O", 0.3264, 0.8746, 0.5627], ["O", 0.5394, 0.1701, 0.8095], ["O", 0.4939, 0.4633, 0.2692], ["O", 0.7684, 0.0343, 0.5675], ["O", 0.9325, 0.4423, 0.5523], ["O", 0.1919, 0.746, 0.7086], ["O", 0.6881, 0.0245, 0.2422], ["O", 0.2758, 0.0222, 0.8784], ["O", 0.0837, 0.1613, 0.5068], ["Al", 0.4883, 0.7963, 0.4764], ["O", 0.4722, 0.9946, 0.6843], ["Al", 0.9891, 0.6514, 0.2698], ["Zn", 0.748, 0.5615, 0.3923], ["O", 0.9886, 0.0237, 0.6199], ["Al", 0.2964, 0.586, 0.7459], ["O", 0.662, 0.4854, 0.7714], ["Al", 0.6513, 0.8519, 0.5883], ["O", 0.49, 0.806, 0.6252], ["O", 0.9493, 0.2409, 0.2433], ["O", 0.8219, 0.0684, 0.4542], ["Zn", 0.8627, 0.0562, 0.2788], ["O", 0.9239, 0.4647, 0.6735], ["Al", 0.8751, 0.884, 0.3535], ["Al", 0.5911, 0.7767, 0.7828], ["O", 0.7848, 0.9834, 0.3487], ["O", 0.0535, 0.4049, 0.3352], ["O", 0.7416, 0.7625, 0.6047], ["O", 0.1938, 0.2497, 0.7039], ["O", 0.7823, 0.4121, 0.3634], ["O", 0.4693, 0.7025, 0.7263], ["O", 0.3003, 0.5543, 0.5777], ["Al", 0.8492, 0.871, 0.6637], ["O", 0.0337, 0.6504, 0.3391], ["O", 0.6201, 0.108, 0.3933], ["O", 0.7319, 0.9502, 0.661], ["Zn", 0.5473, 0.8487, 0.2204], ["O", 0.27, 0.1403, 0.2477], ["O", 0.5029, 0.2415, 0.3192], ["Al", 0.5787, 0.1826, 0.6639], ["Al", 0.2422, 0.8989, 0.5018], ["Al", 0.4091, 0.5774, 0.2638], ["O", 0.3655, 0.2342, 0.7851], ["O", 0.2014, 0.9907, 0.3474], ["Al", 0.56, 0.3082, 0.7597], ["O", 0.9189, 0.212, 0.6954], ["O", 0.2874, 0.4563, 0.7898], ["Al", 0.2654, 0.5554, 0.8471], ["Al", 0.1088, 0.0897, 0.5649], ["O", 0.2336, 0.4351, 0.2665], ["Al", 0.0985, 0.5954, 0.6712], ["Al", 0.7963, 0.6559, 0.761], ["O", 0.2884, 0.2363, 0.4372], ["O", 0.0467, 0.5485, 0.2389], ["Al", 0.4456, 0.5472, 0.555], ["Al", 0.1728, 0.5359, 0.4538], ["Zn", 0.1084, 0.8149, 0.3853], ["O", 0.2781, 0.6255, 0.9098], ["Al", 0.3881, 0.2811, 0.2873], ["O", 0.9961, 0.4867, 0.4368], ["Al", 0.465, 0.3716, 0.4461], ["O", 0.4779, 0.6887, 0.838], ["O", 0.3656, 0.0261, 0.463], ["O", 0.0765, 0.1761, 0.803], ["O", 0.6825, 0.2488, 0.7256], ["Al", 0.8645, 0.3282, 0.7242], ["Al", 0.4305, 0.3027, 0.627], ["O", 0.9659, 0.6945, 0.7792], ["O", 0.4731, 0.171, 0.6024], ["Al", 0.2383, 0.2795, 0.7737], ["O", 0.1079, 0.3889, 0.87], ["O", 0.5436, 0.7326, 0.5325], ["O", 0.9685, 0.954, 0.2921], ["O", 0.1332, 0.4153, 0.5054], ["Al", 0.3576, 0.0876, 0.8191], ["Al", 0.9564, 0.0277, 0.4647], ["O", 0.0966, 0.7853, 0.4636], ["H", 0.8935, 0.2251, 0.2119], ["H", 0.6724, 0.1027, 0.2368], ["H", 0.2619, 0.6753, 0.2317], ["H", 0.2037, 0.8407, 0.2345], ["H", 0.0828, 0.4037, 0.905], ["H", 0.3027, 0.0754, 0.9105], ["H", 0.5255, 0.6957, 0.8707], ["H", 0.335, 0.726, 0.9125]]}, "definitions": "The barrier for holes is the channel's valence edge less the insulator's, and that for electrons is the insulator's conduction edge less the channel's. By our own rule, the glass's valence edge passes over one filled level for every 20 anions, which in oxides usually puts it 0.2 to 0.7 eV under the highest, and with nitrogen can put it further. Its conduction edge passes over up to as many empty levels that are spread over fewer than ten atoms.", "run_times": ["r²SCAN and HSE06 on the channel in our DFT code, 2 runs (3 to 12 atoms): 22 to 28 s each on 16 vCPUs (AMD EPYC, Intel Xeon).", "melt, quench and vibrations of the glass with PET-MAD, 6 runs (125 atoms): 2,875 to 2,987 s each on 4 vCPUs (AMD EPYC).", "r²SCAN relaxation of the glass in our DFT code, 6 runs (125 atoms): 141 to 419 s each on 16 vCPUs (AMD EPYC, Intel Xeon).", "levels of the glass in our DFT code, once with HSE06 and twice with dielectric-dependent PBE0, 6 runs (125 atoms): 167 to 326 s each on 16 vCPUs (AMD EPYC, Intel Xeon).", "melt and quench of the film with PET-MAD, 16 runs (149 atoms): 845 to 3,243 s each on 4 vCPUs (AMD EPYC, Intel Xeon).", "relaxation of the sheet on the film with PET-MAD and D3, 16 runs (185 atoms): 452 to 925 s each on 4 vCPUs (AMD EPYC).", "r²SCAN+rVV10 relaxation of the stack in our DFT code, 16 runs (185 atoms): 41 to 260 s each on 16 vCPUs (AMD EPYC, Intel Xeon)."]}